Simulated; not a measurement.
{"formula": "ZnIn2TeSe3", "space_group": "P1", "property": "point defect", "of": {"defect": "Al on Zn's site"}, "method": {"name": "HSE06 supercell at one k-point, with the atoms held where r²SCAN+rVV10 left them after a search in PBEsol, and corrected for its size", "program": "VASP 6.6.1, with our DFT code for the band gap and the permittivities, and pydefect 0.10.1 for the correction"}, "notes": ["Charges from +1 to −1 were calculated, in a supercell of 49 atoms whose images lie 11.0 Å apart. There, at one mean-value k-point, away from Γ, VASP relaxed eleven defect structures with PBEsol, and then, with r²SCAN+rVV10, the best at each charge that the defect held. A relaxation stops, often at its first step in the second functional, once it is predicted to gain under 4 meV more in the first or 8 meV in the second, and that gain is counted. One that runs out of steps may have up to 50 meV left. The size correction (after Kumagai and Oba) uses a static permittivity of 10.3 to 11.1 by axis.", "Only the nearest neighbours are listed, so longer bonds may be left out.", "A shallow level's depth isn't the hybrid's own, since the model takes its mass and permittivity from the study in r²SCAN.", "The remaining notes are on the crystal's structure and ground state.", "The gap in r²SCAN+rVV10 is typically 20 to 30% too narrow, by our tests."], "caution": "Some of these results are doubtful; see the notes after them.", "values": {"host_band_gap_eV": 1.66, "stable_charges": [1, 0], "transition_levels": [{"charges": "+1/0", "above_valence_band_eV": 1.64, "below_conduction_band_eV": 0.02, "kind": "shallow donor"}]}, "structure": {"cell": {"a": 5.817, "b": 5.836, "c": 7.105, "alpha": 113.3, "beta": 113.18, "gamma": 90.82}, "sites": [["Zn", "1a", 0, 0, 0], ["In", "1a", 0.2588, 0.7745, 0.5139], ["In", "1a", 0.4881, 0.5154, 0.0026], ["Te", "1a", 0.8619, 0.3536, 0.2822], ["Se", "1a", 0.0892, 0.1414, 0.7466], ["Se", "1a", 0.385, 0.9214, 0.26], ["Se", "1a", 0.6464, 0.6243, 0.7455]], "relaxed_in": "r²SCAN+rVV10", "starting_structure": "a calculated one from the Open Quantum Materials Database"}, "ground_state": {"method": "r²SCAN+rVV10", "program": "our DFT code", "energy_above_hull_meV_per_atom": 9, "magnetic_order": "none"}, "notes_on_the_results": {"notes": ["VASP then ran HSE06 on three of the defect's structures and on the perfect cell, with the atoms held. Those are the states that were stable in r²SCAN or might become so, and the hybrid hasn't tested any other charge. The valence-band top is the perfect cell's highest level, moved by r²SCAN's step from its k-point to the true top, and the gap of 1.7 eV is HSE06's by our DFT code. These values leave out spin–orbit coupling, which narrows the ground state's gap by 0.10 eV.", "As the Fermi level rises through the gap, the defect's charge goes from +1 to 0. (+1/0) is shallow: no deeper state of its electron was found, and a hydrogen-like model with a calculated band mass of 0.15 free-electron masses binds it by roughly 0.018 eV. No negative state was found to be stable in the gap (though the crossing (+1/−1) lies only 0.34 eV inside the conduction band).", "Counting from the valence-band top, the study from r²SCAN+rVV10's energies, in the same gap, has (+1/0) shallow, about 0.018 eV from the conduction-band bottom by a hydrogen-like model.", "At a charge of +1, it has 3 Se at 2.43 Å and 1 Te at 2.64 Å, where Zn had 3 Se at 2.47 Å and 1 Te at 2.64 Å.", "In HSE06 some of the charge is in a band at a charge of 0, so that state is left out.", "At a charge of −1 the extra electrons spread widely from each of the search's usual starting structures that settled in PBEsol, whose conduction band lies too low. So four distorted starting structures were relaxed again at a k-point where that band lies 0.28 eV higher. The lowest structure that kept those electrons localised was relaxed in r²SCAN+rVV10 at the usual k-point, and kept them there too.", "These further numbers aren't settled. A state at a charge of 0 isn't counted, since some of the charge is in a band. If it is counted, then by HSE06's own states, at +1, 0 and −1, (+1/0) lies 0.59 eV inside the conduction band. The energy of so spread an electron depends on the cell. At its one k-point, the perfect crystal's lowest empty level lies 0.94 eV above the conduction-band bottom, and the electron gains up to 0.09 eV by exchange with itself."], "on_the_method": {"known_error": "Twenty donors' levels were 0.13 eV from measured ones on average, but the eight deeper than 0.1 eV were 0.3 off and the worst 1.2."}}, "run_times": {"this_property": ["Our DFT code, r²SCAN single point (7 atoms, 4×4×4 k-mesh): 17 s on 4 vCPUs (AMD EPYC).", "Our DFT code, r²SCAN single point (7 atoms, 240 k-points): 18 s on 16 vCPUs (AMD EPYC).", "Our DFT code, r²SCAN single point with band energies (7 atoms, 4×4×4 k-mesh, bands at 196 k-points): 18 s on 16 vCPUs (AMD EPYC).", "Our DFT code, r²SCAN single point with band energies (7 atoms, 4×4×4 k-mesh, bands at 7 k-points): 17 s on 4 vCPUs (AMD EPYC).", "Our DFT code, HSE06 single point with band energies (7 atoms, 100 k-points, bands at 2 k-points): 4.0 min on 16 vCPUs (AMD EPYC).", "Our DFT code, r²SCAN single point with band energies (7 atoms, 100 k-points, bands at 4 k-points): 18 s on 4 vCPUs (AMD EPYC).", "Our DFT code, r²SCAN DFPT Γ-point phonons, permittivity and Born charges with their ground state (7 atoms, 150 k-points, 648-point k-mesh for the density and further k-points of its own for the field's response): 4.7 min on 16 vCPUs (AMD EPYC).", "pydefect, finite-size charge corrections, 20 runs: 2 to 3 s each on 4 vCPUs, summing to 47 s.", "Its runs, timed or not, include those on the perfect crystal, and the semilocal search for the defect's structures."]}}